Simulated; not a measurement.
{"formula": "La2RuP", "space_group": "Amm2", "property": "relaxed structure and formation energy", "method": {"name": "r²SCAN", "program": "dft", "known_error": "On compounds other than oxides and halides in our tests, it missed measured formation enthalpies by 0.06 eV per atom and volumes by 1.6% on average. Its competing phases and elements may have used any of our builds. Put on one zero, their energies agreed within 0.13 meV per atom in nine of ten, but about one magnetic run in fifty ended in another state."}, "notes": ["The hull is built from a list of measured and predicted phases of these elements, in the same method. Most of those were relaxed by a learned potential and then loosely by DFT, which in a few left the potential's cell as it was.", "In our tests the cohesive energies of 22 transition metals missed by 0.4 eV per atom on average, and a compound carries its elements' errors in proportion.", "The states at the Fermi level are averaged over about 0.1 eV.", "A label such as La1 counts that element's sites, in the structure's order.", "The formation energy is relative to double hcp La, hcp Ru and black P (measured enthalpies usually start from red P or else from white P, which lies higher).", "Our list of phases has no other structure of this formula, so none was compared."], "structure": {"cell": {"a": 4.186, "b": 4.235, "c": 10.844}, "sites": [["La", "2a", 0, 0, 0], ["La", "2b", 0.5, 0, 0.2736], ["Ru", "2a", 0, 0, 0.7022], ["P", "2b", 0.5, 0, 0.5718]], "relaxed_in": "r²SCAN", "before_relaxation": {"source": "a calculated one from the Alexandria database", "space_group": "Amm2", "cell": {"a": 4.193, "b": 4.234, "c": 10.818}, "sites": [["La", "2a", 0, 0, 0], ["La", "2b", 0.5, 0, 0.2746], ["Ru", "2a", 0, 0, 0.7032], ["P", "2b", 0.5, 0, 0.5718]]}}, "values": {"formation_energy_eV_per_atom": -0.915, "energy_above_hull_meV_per_atom": 118, "cohesive_energy_eV_per_atom": 5.3, "band_gap_eV": 0.0, "states_at_fermi_level_per_eV_per_atom": 0.72, "unenhanced_sommerfeld_coefficient_mJ_per_K2_per_mol_of_atoms": 1.71, "density_g_per_cm3": 7.08, "volume_Å3_per_atom": 24.03, "magnetic_order": "none", "dimensions_of_bonding": 3, "is_polar": true, "nearest_neighbours_Å": {"Ru–P": 2.53, "La–P": 3.05, "La–Ru": 3.05}, "neighbours": {"La1": "3 Ru (2 at 3.05 and 1 at 3.23 Å), 4 P at 3.08 Å and 6 La (2 at 3.63 and 4 at 3.86 Å)", "La2": "3 P (2 at 3.05 and 1 at 3.23 Å), 4 Ru at 3.08 Å and 6 La (2 at 3.63 and 4 at 3.86 Å)", "Ru": "2 P at 2.53 Å (112° apart) and 7 La (2 at 3.05, 4 at 3.08 and 1 at 3.23 Å)", "P": "2 Ru at 2.53 Å (112° apart) and 7 La (2 at 3.05, 4 at 3.08 and 1 at 3.23 Å)"}, "lowest_mixture_of_other_formulas": [{"formula": "LaP", "space_group": "Fm-3m", "share_of_atoms": 0.5, "formation_energy_eV_per_atom": -1.823, "structure_is_from": "the Materials Project"}, {"formula": "LaRu", "space_group": "P6_3/mmc", "share_of_atoms": 0.5, "formation_energy_eV_per_atom": -0.244, "structure_is_from": "OQMD"}], "energy_above_that_mixture_meV_per_atom": 118}, "notes_on_the_results": {"notes": ["DFT reaches this structure both by itself and after a learned potential has taken the relaxation's first steps. No distortion of lower symmetry was looked for, except any that an order of spins or orbitals brings, so the crystal may be unstable against one.", "Through its 4 P, La1 shares edges with 6 La, and corners with 12 La (La–P–La 75 to 151°). Through its 3 P, La2 shares edges with 2 La, and corners with 14 La (La–P–La 75 to 136°). That count leaves out Ru.", "No lower state came from starting with parallel or opposed spins."]}, "run_times": {"relaxation_and_ground_state": ["The learned potential PET-MAD, first guess at the structure, which DFT may not use (4 atoms): 10 s on 4 vCPUs (Intel Xeon).", "r²SCAN single point, 11 runs: from 8 s (4 atoms, 420 k-points, light settings) to 24 s (8 atoms, 240 k-points, spin-polarised, light settings) on 4 vCPUs (AMD EPYC), summing to 2.4 min.", "r²SCAN single point, 2 runs (8 atoms, spin-polarised, light settings): 10 s (200 k-points) and 18 s (240 k-points) on 16 vCPUs (AMD EPYC).", "r²SCAN relaxation, 2 runs (4 atoms): 11 s (160 k-points, 3 steps) and 26 s (420 k-points, 8 steps) on 4 vCPUs (AMD EPYC).", "r²SCAN relaxation (4 atoms, 2,160 k-points, 6 steps): 24 s on 16 vCPUs (AMD EPYC).", "r²SCAN single point with band energies (4 atoms, 480 k-points, bands at 347 k-points): 21 s on 4 vCPUs (AMD EPYC).", "Together these used 28 vCPU-minutes."]}}